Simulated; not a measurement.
{"formula": "CsLiBaF4", "space_group": "Cmcm", "property": "Bader charges", "method": {"name": "r²SCAN, with Bader's analysis of the density", "program": "our DFT code", "known_error": "In our tests on over 100 crystals, our DFT code's and VASP's mean charges of an element differed by 0.01 e in the median, and by about 0.3 e at most, in perchlorates, where our DFT code's match a calculation with all the electrons."}, "notes": ["A Bader charge is not an oxidation state: in a salt it's usually smaller, and in an alloy it also counts how the atoms share the space.", "Our own script averages the atoms' charges, and gives any maximum of the density on a bond between two like atoms of a non-metal or metalloid to those atoms.", "The remaining notes are on the crystal's structure and ground state.", "The gap of a halide in r²SCAN is typically 25 to 35% too narrow, by our tests."], "structure": {"cell": {"a": 5.697, "b": 14.564, "c": 5.73}, "sites": [["Cs", "4c", 0, 0.0974, 0.25], ["Li", "4c", 0, 0.7654, 0.25], ["Ba", "4c", 0, 0.3736, 0.25], ["F", "4c", 0, 0.5562, 0.25], ["F", "4c", 0, 0.8945, 0.25], ["F", "8d", 0.25, 0.25, 0]], "relaxed_in": "r²SCAN", "starting_structure": "a calculated one from the Alexandria database"}, "values": {"mean_charges_e": {"Cs": 0.89, "Li": 0.91, "Ba": 1.71, "F": -0.88}, "mean_basin_volumes_Å3": {"Cs": 30.1, "Li": 3.1, "Ba": 24.4, "F": 15.3}}, "ground_state": {"method": "r²SCAN", "program": "our DFT code", "energy_above_hull_meV_per_atom": 59, "magnetic_order": "none"}, "run_times": {"this_property": ["Our DFT code, r²SCAN single point with Bader charges (14 atoms, 160 k-points): 10 s on 4 vCPUs (AMD EPYC)."]}}